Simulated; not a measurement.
{"formula": "LaPd4Ga6", "space_group": "P-6m2", "property": "relaxed structure and formation energy", "method": {"name": "r²SCAN", "program": "dft", "known_error": "On alloys and other crystals with few anions or none in our tests, it missed measured formation enthalpies by 0.05 eV per atom and volumes by 1.5% on average. Its competing phases and elements may have used any of our builds. Put on one zero, their energies agreed within 0.13 meV per atom in nine of ten, but about one magnetic run in fifty ended in another state."}, "notes": ["A learned potential took the relaxation's first steps, and DFT finished it. No distortion of lower symmetry was looked for, except any that an order of spins or orbitals brings, so the crystal may be unstable against one.", "The hull is built from a list of measured and predicted phases of these elements, in the same method. Most of those were relaxed by a learned potential and then loosely by DFT, which in a few left the potential's cell as it was.", "In our tests the cohesive energies of 22 transition metals missed by 0.4 eV per atom on average, and a compound carries its elements' errors in proportion.", "The states at the Fermi level are averaged over about 0.1 eV.", "A label such as Pd1 counts that element's sites, in the structure's order.", "The formation energy is relative to double hcp La, fcc Pd (ferromagnetic in r²SCAN, unlike the real metal; the moments lower that metal by about 10 meV per Pd atom) and α-Ga.", "Our list of phases has no other structure of this formula, so none was compared."], "structure": {"cell": {"a": 7.299, "c": 4.113}, "sites": [["La", "1a", 0, 0, 0], ["Pd", "1c", "1/3", "2/3", 0], ["Pd", "3k", 0.7966, 0.2034, 0.5], ["Ga", "3j", 0.5357, 0.4643, 0], ["Ga", "3k", 0.2008, 0.7992, 0.5]], "relaxed_in": "r²SCAN", "before_relaxation": {"source": "a calculated one from the Alexandria database", "space_group": "P-6m2", "cell": {"a": 7.365, "c": 4.152}, "sites": [["La", "1a", 0, 0, 0], ["Pd", "1c", "1/3", "2/3", 0], ["Pd", "3k", 0.7969, 0.2031, 0.5], ["Ga", "3j", 0.5356, 0.4644, 0], ["Ga", "3k", 0.1996, 0.8004, 0.5]]}}, "values": {"formation_energy_eV_per_atom": -0.674, "energy_above_hull_meV_per_atom": 55, "cohesive_energy_eV_per_atom": 4.07, "band_gap_eV": 0.0, "states_at_fermi_level_per_eV_per_atom": 0.34, "unenhanced_sommerfeld_coefficient_mJ_per_K2_per_mol_of_atoms": 0.81, "density_g_per_cm3": 8.6, "volume_Å3_per_atom": 17.25, "magnetic_order": "none", "dimensions_of_bonding": 3, "is_polar": false, "nearest_neighbours_Å": {"Pd–Ga": 2.55, "La–Ga": 3.27}, "neighbours": {"La": "12 Ga (6 at 3.27 and 6 at 3.68 Å) and 6 Pd at 3.29 Å", "Pd1": "9 Ga (3 at 2.56 and 6 at 2.65 Å) [tricapped trigonal prism]", "Pd2": "6 Ga (2 at 2.55 and 4 at 2.64 Å), 2 Pd at 2.85 Å and 2 La at 3.29 Å", "Ga1": "5 Pd (1 at 2.56 and 4 at 2.64 Å), 6 Ga (2 at 2.87 and 4 at 3.05 Å) and 2 La at 3.68 Å", "Ga2": "4 Pd (2 at 2.55 and 2 at 2.65 Å), 6 Ga (2 at 2.90 and 4 at 3.05 Å) and 2 La at 3.27 Å"}, "lowest_mixture_of_other_formulas": [{"formula": "PdGa", "space_group": "P2_13", "share_of_atoms": 0.545, "formation_energy_eV_per_atom": -0.656, "structure_is_from": "the Materials Project"}, {"formula": "LaPdGa3", "space_group": "Cmcm", "share_of_atoms": 0.455, "formation_energy_eV_per_atom": -0.816, "structure_is_by_analogy": true}], "energy_above_that_mixture_meV_per_atom": 55}, "notes_on_the_results": {"notes": ["The relaxed crystal is itself among the listed phases, one from Alexandria.", "No lower state came from starting with parallel spins."]}, "run_times": {"relaxation_and_ground_state": ["The learned potential PET-MAD, first guess at the structure, which DFT may not use (11 atoms): 10 s on 4 vCPUs (Intel Xeon).", "r²SCAN single point, 5 runs (11 atoms): from 10 s (225 k-points, light settings) to 31 s (588 k-points) on 4 vCPUs (AMD EPYC), summing to 93 s.", "r²SCAN relaxation (11 atoms, 225 k-points, 4 steps): 24 s on 4 vCPUs (AMD EPYC).", "r²SCAN relaxation (11 atoms, 588 k-points, 4 steps): 18 s on 16 vCPUs (AMD EPYC).", "r²SCAN single point with band energies (11 atoms, 360 k-points, bands at 120 k-points): 13 s on 16 vCPUs (AMD EPYC).", "Together these used 17 vCPU-minutes."]}}